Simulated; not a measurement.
{"formula": "Sc5AsSe4", "space_group": "Immm", "property": "Bader charges", "method": {"name": "r²SCAN, with Bader's analysis of the density", "program": "our DFT code", "known_error": "In our tests on over 100 crystals, our DFT code's and VASP's mean charges of an element differed by 0.01 e in the median, and by about 0.3 e at most, in perchlorates, where our DFT code's match a calculation with all the electrons."}, "notes": ["A Bader charge is not an oxidation state: in a salt it's usually smaller, and in an alloy it also counts how the atoms share the space.", "Our own script averages the atoms' charges, and gives any maximum of the density on a bond between two like atoms of a non-metal or metalloid to those atoms.", "Electrons between the atoms, as in an electride, count as an atom's unless the density has a maximum there."], "structure": {"cell": {"a": 3.865, "b": 5.454, "c": 19.349}, "sites": [["Sc", "2a", 0, 0, 0], ["Sc", "4i", 0, 0, 0.2013], ["Sc", "4i", 0, 0, 0.4045], ["As", "2d", 0.5, 0, 0.5], ["Se", "4j", 0.5, 0, 0.1011], ["Se", "4j", 0.5, 0, 0.3011]], "relaxed_in": "r²SCAN", "starting_structure": "a calculated one from the Alexandria database"}, "values": {"mean_charges_e": {"Sc": 1.6, "As": -1.87, "Se": -1.54}, "mean_basin_volumes_Å3": {"Sc": 11.4, "As": 30.0, "Se": 29.2}}, "ground_state": {"method": "r²SCAN", "program": "our DFT code", "energy_above_hull_meV_per_atom": 20, "magnetic_order": "none"}, "run_times": {"this_property": ["Our DFT code, r²SCAN single point with Bader charges (10 atoms, 480 k-points): 35 s on 4 vCPUs (AMD EPYC)."]}}